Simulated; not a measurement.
{"formula": "Ba4Zr3TiO12", "space_group": "I4mm", "property": "Seebeck coefficient against doping and temperature", "of": {"carriers": "holes"}, "method": {"name": "Boltzmann equation at a constant relaxation time, on r²SCAN's bands with spin–orbit coupling", "program": "The DFT code and BoltzTraP2 26.3.1"}, "notes": ["BoltzTraP2 interpolated the bands from 95 k-points that symmetry leaves distinct, and misses further points near the edges by about 1 meV.", "Each mass is that of one parabolic band with as many holes and the same conductivity or Seebeck coefficient.", "The values without an axis are for grains of all orientations side by side.", "While one sign of carrier conducts, the coefficient depends on how the relaxation time changes with energy, and not on its length. The second set of values has scattering in proportion to the density of states, which in doped crystals missed measurements by more, nearly always falling short, and sometimes had the wrong sign.", "Doping only moves the Fermi level in the static crystal's bands, which is crude at 10²¹ per cm³. Phonon drag and polarons are left out, and whether the crystal can be so doped or so heated isn't calculated.", "The remaining notes are on the crystal's structure and ground state.", "In a wide-gap oxide of Ti, V, Nb, Ta, Mo or W, the gap in r²SCAN is typically 0 to 15% below the measured edge of absorption, by our tests."], "caution": "Some of these results are doubtful; see the notes after them.", "values": {"net_doping_per_cm3": [1e+18, 1e+19, 1e+20, 1e+21], "seebeck_coefficient_microvolt_per_K": {"300 K": [722, 524, 331, 156], "600 K": [808, 610, 412, 217], "900 K": [841, 643, 444, 246]}, "seebeck_coefficient_with_scattering_by_density_of_states_microvolt_per_K": {"300 K": [610, 413, 229, 109], "600 K": [748, 550, 355, 178], "900 K": [802, 603, 406, 214]}, "seebeck_coefficient_by_axis_microvolt_per_K": {"a": {"300 K": [709, 511, 319, 149], "600 K": [800, 602, 404, 211], "900 K": [835, 637, 438, 241]}, "c": {"300 K": [773, 575, 376, 178], "600 K": [829, 631, 432, 233], "900 K": [856, 657, 459, 259]}}, "conductivity_over_relaxation_time_1e18_per_ohm_m_s": {"300 K": [0.013, 0.13, 1.3, 12], "600 K": [0.011, 0.11, 1.1, 11], "900 K": [0.0099, 0.099, 0.99, 9.6]}, "conductivity_over_relaxation_time_by_axis_1e18_per_ohm_m_s": {"a": {"300 K": [0.015, 0.15, 1.5, 13], "600 K": [0.012, 0.12, 1.2, 12], "900 K": [0.011, 0.11, 1.0, 10]}, "c": {"300 K": [0.008, 0.08, 0.82, 9.5], "600 K": [0.0092, 0.092, 0.92, 9.4], "900 K": [0.0087, 0.087, 0.87, 8.6]}}, "fermi_level_below_the_valence_band_top_eV": {"300 K": [-0.14, -0.08, -0.02, 0.06], "600 K": [-0.35, -0.23, -0.11, 0.02], "900 K": [-0.58, -0.4, -0.22, -0.03]}, "conductivity_mass_in_electron_masses": {"300 K": [2.2, 2.2, 2.2, 2.3], "600 K": [2.5, 2.5, 2.5, 2.6], "900 K": [2.8, 2.8, 2.8, 2.9]}, "seebeck_mass_in_electron_masses": {"300 K": [5.9, 5.9, 6.0, 6.5], "600 K": [5.7, 5.7, 5.7, 5.6], "900 K": [4.9, 4.9, 4.9, 4.7]}, "highest_power_factor_over_relaxation_time_1e10_W_per_m_K2_s": {"300 K": 30, "600 K": 52, "900 K": 58}, "doping_at_that_power_factor_per_cm3": {"300 K": 1e+21, "600 K": 1e+21, "900 K": 1e+21}, "seebeck_coefficient_at_that_power_factor_microvolt_per_K": {"300 K": 156, "600 K": 217, "900 K": 246}, "gap_of_these_bands_eV": 3.09}, "structure": {"cell": {"a": 8.302, "c": 8.323}, "sites": [["Ba", "8c", 0.2495, 0.2495, 0], ["Zr", "2a", 0, 0, 0.2465], ["Zr", "4b", 0, 0.5, 0.2521], ["Ti", "2a", 0, 0, 0.7446], ["O", "2a", 0, 0, -0.0012], ["O", "2a", 0, 0, 0.5141], ["O", "4b", 0, 0.5, 0.0032], ["O", "8d", 0.2421, 0, 0.7533], ["O", "8d", 0.25, 0, 0.2558]], "relaxed_in": "r²SCAN", "starting_structure": "an ordered model of a disordered alloy, made by putting other elements into a structure from the Materials Project or the Crystallography Open Database and relaxing it with the learned potential PET-OMat"}, "ground_state": {"method": "r²SCAN", "program": "dft", "energy_above_hull_meV_per_atom": 10, "magnetic_order": "none"}, "notes_on_the_results": {"notes": ["The bands have a gap of 3.09 eV, against a gap of 3.10 eV without spin–orbit coupling.", "Within 0.3 eV of their top, the valence bands have maxima at the zone-boundary point k = (0, 0, 1) (one valley), at the zone-boundary point k = (0, 0, 1) (one valley, shared by 2 bands, 0.03 eV lower), at Γ (one valley, shared by 3 bands of one spin, 0.09 eV lower), at Γ (one valley, shared by 2 bands, 0.20 eV lower) and further off at other points. Here k is in the reciprocal axes of the conventional cell. Valleys with a barrier of under 15 meV between them count as one. Where the coupling parts the spins, a valley that is named for a point may lie beside it.", "The highest power factor is sought among the dopings of 10¹⁷ to 10²¹ per cm³ that give the coefficient the carriers' own sign, and leave the Fermi level within 0.5 eV of the gap. At 300, 600 and 900 K it is still rising at one of those limits."], "on_the_method": {"known_error": "In our only tests with gaps over 1 eV in r²SCAN, on three oxides and TiCoSb, whose gaps reach 2.2 eV, it fell short of all 14 measured coefficients, typically by a third."}}, "run_times": {"this_property": ["r²SCAN+SOC single point with band energies, 3 runs (20 atoms, 32 k-points): from 25 s (bands at 16 k-points) to 78 s (bands at 84 k-points) on 16 vCPUs (AMD EPYC), summing to 2.3 min.", "BoltzTraP2, band interpolation and Boltzmann transport (20 atoms, 36 bands, 95 irreducible k-points): 13 s on 4 vCPUs (AMD EPYC).", "BoltzTraP2, band interpolation and search for valleys (20 atoms, 36 bands, 95 irreducible k-points): 3 s on 4 vCPUs (AMD EPYC).", "Together these used 38 vCPU-minutes."]}}